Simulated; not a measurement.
{"formula": "PbIBr", "space_group": "Pnma", "property": "point defect", "of": {"defect": "Se on Br's site"}, "method": {"name": "DD-RSH-CAM supercell at one k-point, with the atoms held where r²SCAN+rVV10 left them after a search in PBEsol, and corrected for its size", "program": "VASP 6.6.1, with our DFT code for the band gap and the permittivities, and pydefect 0.10.1 for the correction", "known_error": "Four deep acceptors' levels were 0.4 to 1.2 eV deeper than measured."}, "notes": ["Charges from +3 to −1 were calculated, in a supercell of 48 atoms whose images lie 12.4 Å apart. There, at one mean-value k-point, away from Γ, VASP relaxed 16 defect structures with PBEsol, and then, with r²SCAN+rVV10, the best at each charge that the defect held. A relaxation stops, often at its first step in the second functional, once it is predicted to gain under 4 meV more in the first or 8 meV in the second, and that gain is counted. One that runs out of steps may have up to 50 meV left. The size correction (after Kumagai and Oba) uses a static permittivity of 22 to 60 by axis.", "VASP then ran DD-RSH-CAM on six of the defect's structures and on the perfect cell, with the atoms held. Those are the states that were stable in r²SCAN or might become so, and the hybrid hasn't tested any other charge. The valence-band top is the perfect cell's highest level, moved by r²SCAN's step from its k-point to the true top, and the gap of 3.6 eV is DD-RSH-CAM's by our DFT code. These values leave out spin–orbit coupling, which narrows the ground state's gap by 0.75 eV. DD-RSH-CAM's share of exact exchange falls from 100% at short range to 16% at long range, which is the inverse of the crystal's electronic permittivity, and is half way between at 0.4 Å.", "Only the nearest neighbours are listed, so longer bonds may be left out.", "The remaining notes are on the crystal's structure and ground state.", "Without spin–orbit coupling, the gap in r²SCAN+rVV10 of a halide of Tl or Pb is typically about 10% too narrow.", "With spin–orbit coupling a gap in r²SCAN+rVV10 is usually too narrow, so it needn't be nearer the real one than the gap without."], "caution": "Some of these results are doubtful; see the notes after them.", "values": {"host_band_gap_eV": 3.62, "stable_charges": [3, 1, -1], "transition_levels": [{"charges": "+3/+1", "above_valence_band_eV": 0.87, "below_conduction_band_eV": 2.75}, {"charges": "+1/-1", "above_valence_band_eV": 1.2, "below_conduction_band_eV": 2.42}]}, "structure": {"cell": {"a": 8.664, "b": 4.443, "c": 10.485}, "sites": [["Pb", "4c", 0.1639, 0.25, 0.1546], ["I", "4c", 0.0004, 0.25, 0.6708], ["Br", "4c", 0.3428, 0.25, 0.4464]], "relaxed_in": "r²SCAN+rVV10", "starting_structure": "a calculated one from the Materials Project"}, "ground_state": {"method": "r²SCAN+rVV10", "program": "our DFT code", "energy_above_hull_meV_per_atom": 0, "magnetic_order": "none"}, "notes_on_the_results": {"notes": ["As the Fermi level rises through the gap, the defect's charge goes from +3 to +1, then −1. (+3/+1) lies 0.87 eV above the valence-band top and 2.75 eV below the conduction-band bottom. It takes more than one electron at once (negative U), and there the charge +2 lies 0.21 eV higher. (+1/−1) lies 1.20 eV above the valence-band top and 2.42 eV below the conduction-band bottom. It takes more than one electron at once (negative U), and there the charge 0 lies 0.37 eV higher.", "Counting from the valence-band top, the study from r²SCAN+rVV10's energies, in HSE06's gap of 3.3 eV, has (+3/+1) at 0.62 eV; (+1/−1) at 0.86 eV. That puts (+3/+1) 2.64 eV and (+1/−1) 2.40 eV below HSE06's conduction-band bottom.", "At a charge of −1, it has 4 Pb at 2.80 to 3.13 Å, where Br had 4 Pb at 2.98 to 3.43 Å. At a charge of +1, it has 1 I at 2.54 Å and 3 Pb at 2.96 to 3.51 Å, where Br had 4 Pb at 2.98 to 3.43 Å (of which 1 Pb is now 4.32 Å away), and lies 0.8 Å off the site. At a charge of +3, it has 3 I at 2.57 to 2.92 Å and 2 Pb at 3.24 to 3.43 Å, where Br had 4 Pb at 2.98 to 3.43 Å (of which 2 Pb are now 4.50 to 4.54 Å away), and lies 1.5 Å off the site, and one I atom has moved 0.9 Å towards the defect's site.", "At a charge of +3, DD-RSH-CAM leaves a force of 0.7 eV/Å, net of any in the perfect cell, on an atom, so that state might gain up to some tenths of an eV by relaxing."]}, "run_times": {"this_property": ["Our DFT code, r²SCAN DFPT permittivity and Born charges with their ground state (12 atoms, 40 k-points, further k-points of its own for the field's response): 29 s on 4 vCPUs (AMD EPYC 9R05).", "Our DFT code, RPA@r²SCAN dielectric matrix at one q-point with its ground state (12 atoms, 2 k-points, 1,684 empty bands, 150 eV screening cutoff): 35 s on 16 vCPUs (AMD EPYC).", "Our DFT code, DD-RSH-CAM single point (12 atoms, 45 k-points): 82 s on 16 vCPUs (AMD EPYC).", "Our DFT code, DD-RSH-CAM's screened stand-in single point with band energies (12 atoms, 45 k-points, bands at 8 k-points): 5.8 min on 16 vCPUs (Intel Xeon).", "Our DFT code, r²SCAN single point, 2 runs (12 atoms): 7 s (45 k-points) and 16 s (108 k-points) on 4 vCPUs (AMD EPYC).", "Our DFT code, r²SCAN single point with band energies, 3 runs (12 atoms): from 15 s (45 k-points, bands at 64 k-points) to 43 s (72 k-points, bands at 4 k-points) on 4 vCPUs, summing to 81 s.", "Our DFT code, r²SCAN single point with band energies (12 atoms, 45 k-points, bands at 27 k-points): 3 s on one H100 GPU.", "Our DFT code, HSE06 single point with band energies (12 atoms, 45 k-points, bands at 7 k-points): 3.0 min on 16 vCPUs (Intel Xeon).", "Our DFT code, r²SCAN DFPT Γ-point phonons, permittivity and Born charges with their ground state (12 atoms, 45 k-points, 84-point k-mesh for the density and further k-points of its own for the field's response): 6 s on one H100 GPU.", "Our DFT code, r²SCAN DFPT Γ-point phonons with their ground state (12 atoms, 96 k-points): 46 s on 16 vCPUs (AMD EPYC).", "pydefect, finite-size charge corrections, 28 runs: 2 to 3 s each on 4 vCPUs, summing to 59 s.", "Its runs, timed or not, include those on the perfect crystal, and the semilocal search for the defect's structures."]}}